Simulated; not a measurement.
{"title": "SiH₃CH₃(g) → SiH₂CH₃* + H*, at the two atoms of one dimer (bare Si and bare Ge) on otherwise H-covered Si(001)-2×1", "sort": "dissociative adsorption", "process": "epitaxy on Si from the vapour, or its doping, pretreatment or contamination", "equation": "SiH₃CH₃(g) → SiH₂CH₃* + H*", "surface": "H-covered Si(001)-2×1: rows of dimers, eight to a cell. Each dangling bond bears H, except at the reacting site. The site is the two atoms of one dimer (Si and Ge), which are bare. What it costs to uncover a site isn't counted. In the equation, * marks a group on the surface.", "molecules": ["methylsilane"], "series": [{"series": "dissociative adsorption, as the site's atoms change (reaction: SiH₃CH₃(g) → SiH₂CH₃* + H*; crystal: Si; face: (001)-2×1; cover of the other sites: H; site: the two atoms of one dimer)", "what_changes": "the site's atoms", "here": "at the two atoms of one dimer (bare Si and bare Ge)"}, {"series": "dissociative adsorption, as the reaction changes (crystal: Si; face: (001)-2×1; cover of the other sites: H; at the two atoms of one dimer (bare Si and bare Ge))", "what_changes": "the reaction", "here": "SiH₃CH₃(g) → SiH₂CH₃* + H*"}, {"series": "dissociative adsorption, as the cover of the other sites changes (reaction: SiH₃CH₃(g) → SiH₂CH₃* + H*; crystal: Si; face: (001)-2×1; at the two atoms of one dimer (bare Si and bare Ge))", "what_changes": "the cover of the other sites", "here": "H"}, {"series": "dissociative adsorption, as the face changes (reaction: SiH₃CH₃(g) → SiH₂CH₃* + H*; crystal: Si; cover of the other sites: H; site's atoms: Si and Ge)", "what_changes": "the face", "here": "(001)-2×1, at the two atoms of one dimer (bare Si and bare Ge)"}], "method": {"slab": "The slab has 7 atomic layers, and was built at the bulk's r²SCAN+rVV10 lattice constants. Its lowest two layers are held, as is the underside's ending of H. The top's reconstruction and cover were chosen, and weren't tested against others. For this record DFT relaxed all but the 64 held atoms of the slab's 158 (GeSi₁₁₁H₄₆), in a periodic cell of 15.37 by 15.37 Å at 90° (2.36 nm²) that is 27.5 Å high.", "dft": "Plane-wave PAW DFT in our DFT code, with a cutoff of 510 eV (around which the plane waves fade out), the single k-point (0.25, 0.25), Gaussian smearing of 0.02 eV and a dipole correction. Each gas is one molecule in a box, at the same cutoff. Structures were converged on r²SCAN+rVV10's own forces, to 0.03 eV/Å unless a doubt says otherwise, by our optimiser, in which a learned potential only chooses the next point. Each energy is then a single point with a search for lower electronic states, magnetic ones included. The values in HSE06-D3(BJ), rev-vdW-DF2, RPBE and ωB97M-V are such single points on r²SCAN+rVV10's structures, and not those methods' own minima or saddles. RPBE has no dispersion term, so can put a state that dispersion binds, as it does a large adsorbed molecule, far too high.", "search": "Paths were searched with the potential PET-MAD (PET-MAD-S 1.6, learned from r²SCAN without spin), with D3(BJ) added. From 2 choices of reacting atoms it relaxed 104 poses with the bonds half made, tried to climb from 16 of them to saddles, and drove the bonds from 10 other starts, and found 4 paths, repeats included. The choices were of these sorts: SiH₂CH₃ goes to the Si atom and H to the Ge atom; SiH₂CH₃ goes to the Ge atom and H to the Si atom. 2 of the lowest paths were then tried in DFT. The record gives one that runs downhill from the gas if there is one, and otherwise the lowest, preferring those without side reactions. Each saddle has a negative curvature in DFT, and was followed down on both sides. A lower path, or another reaction altogether, may exist. Any barrier between the gas and the path's start wasn't searched for in DFT.", "clusters": "A value “on a cluster” is the slab's in ωB97M-V, plus the named method's less ωB97M-V's on CH18GeSi9, which is cut from each structure around the reacting atoms, with H on its 12 cut bonds. A gas is its own cluster. Those runs are our DFT code's, all-electron and scalar-relativistic, with the functionals in x2c-TZVPPall with added diffuse functions, and with no counterpoise correction. CCSD(T) is on restricted Hartree–Fock orbitals, with a frozen core and frozen natural orbitals, in x2c-TZVPPall, and MP2 adds the step to x2c-QZVPPall with diffuse functions, without extrapolating. Whatever the cluster leaves out, such as most of a molecule's binding by dispersion, stays the hybrid's. As a test of the cut, the change from r²SCAN+rVV10 to ωB97M-V in the barrier differs by 0.02 eV between cluster and slab, or 6% of that value.", "zero_point_terms": "They are harmonic, from the vibrations of 14 atoms at and around the reacting bonds, with all the others held. Each is for r²SCAN+rVV10's own states, and needn't suit a method whose value is between others.", "warnings": "The optimiser's points go through the program's interface for dynamics, which can warn of a trajectory's energy whenever the search jumps to an unrelated structure. A real change of electronic state at a given structure shows against its single point, and is then listed as a doubt."}, "known_errors": ["This sort of step missed our check against measurements. Against 3 measured activation energies of hydrides' and HCl's sticking on Si(001) and Ge(001), with zero-point terms added and the lowest of our mechanisms for each, r²SCAN+rVV10 was off by 0.33 eV on average (98% of their mean size), and too low in each. On the same structures the error was 0.26 eV (77%) in HSE06-D3(BJ), 0.21 eV (62%) in rev-vdW-DF2, 0.19 eV (57%) in RPBE. An apparent activation energy of sticking is only a rough measure of the saddle's energy from the gas.", "In 94 random steps of this kind, a second search with two to four times the tries found a path more than 0.1 eV lower, or one with no barrier, in 6, where barriers averaged 1.0 eV. Six slower ones hadn't ended, and neither search can find a mechanism that wasn't among its routes.", "On our structures, mostly of non-metals, VASP's single points repeated 133 of r²SCAN+rVV10's barriers to 0.008 eV on average (1% of their mean size), and 159 reaction energies to 0.012 eV (1%). A finer k-mesh moved such values by under 0.01 eV on average (under 1%), and by 0.17 eV at most.", "Energies are electronic ones, extrapolated to no smearing, with no zero-point, thermal or entropy terms and no spin–orbit coupling. They hold for this slab and coverage, and the slab's size wasn't varied for this case."], "reacting_bonds": {"site_and_mechanism": "SiH₂CH₃ goes to the Ge atom and H to the Si atom", "bonds_to_form": ["Si159–Ge12", "H164–Si11"], "bonds_to_break": ["Si159–H164"]}, "outcome": "One saddle was found on the path.", "values": [{"quantity": "barrier", "definition": "The energy of the saddle less that of the path's start.", "eV": {"r²SCAN+rVV10": 0.3, "CCSD(T) on a cluster": 0.41, "HSE06-D3(BJ)": 0.34, "rev-vdW-DF2": 0.4, "RPBE": 0.41, "ωB97M-V": 0.45}, "agreement": "The slab's 4 methods with dispersion span 0.15 eV, or 50% of r²SCAN+rVV10's value.", "zero_point_term_to_add_eV": {"r²SCAN+rVV10": -0.02}}, {"quantity": "saddle's energy from the gas", "definition": "The energy of the saddle less that of the reactants apart. It's negative where the saddle lies below the gas's level.", "eV": {"r²SCAN+rVV10": -0.22, "CCSD(T) on a cluster": -0.1, "HSE06-D3(BJ)": -0.29, "rev-vdW-DF2": -0.08, "RPBE": 0.4, "ωB97M-V": -0.16}, "agreement": "The slab's 4 methods with dispersion agree on the sign, and span 0.21 eV, or 95% of r²SCAN+rVV10's value. RPBE, without dispersion, has the opposite sign to r²SCAN+rVV10.", "zero_point_term_to_add_eV": {"r²SCAN+rVV10": 0.01}}, {"quantity": "reverse barrier", "definition": "The energy of the saddle less that of the path's end.", "eV": {"r²SCAN+rVV10": 1.96, "CCSD(T) on a cluster": 2.18, "HSE06-D3(BJ)": 2.0, "rev-vdW-DF2": 1.83, "RPBE": 1.79, "ωB97M-V": 2.15}, "agreement": "The slab's 4 methods with dispersion span 0.32 eV, or 16% of r²SCAN+rVV10's value.", "zero_point_term_to_add_eV": {"r²SCAN+rVV10": -0.03}}, {"quantity": "adsorption energy", "definition": "The energy of the path's start less that of the reactants apart. It's negative where the gas binds, before it reacts. Only places near the reacting sites were searched.", "eV": {"r²SCAN+rVV10": -0.53, "CCSD(T) on a cluster": -0.52, "HSE06-D3(BJ)": -0.63, "rev-vdW-DF2": -0.48, "RPBE": -0.01, "ωB97M-V": -0.6}, "agreement": "The slab's 4 methods with dispersion agree on the sign, and span 0.15 eV, or 28% of r²SCAN+rVV10's value.", "zero_point_term_to_add_eV": {"r²SCAN+rVV10": 0.03}}, {"quantity": "reaction energy", "definition": "The energy of the path's end less that of the reactants apart. It's negative where the step releases energy. The product is the minimum in which this path ends, and may not be the lowest.", "eV": {"r²SCAN+rVV10": -2.18, "CCSD(T) on a cluster": -2.28, "HSE06-D3(BJ)": -2.28, "rev-vdW-DF2": -1.91, "RPBE": -1.39, "ωB97M-V": -2.3}, "agreement": "The slab's 4 methods with dispersion agree on the sign, and span 0.39 eV, or 18% of r²SCAN+rVV10's value. RPBE, without dispersion, has the same sign as r²SCAN+rVV10.", "zero_point_term_to_add_eV": {"r²SCAN+rVV10": 0.04}}], "rate_constants": {"about": "log₁₀ of rates in s⁻¹ over one saddle at one site, by harmonic transition-state theory. Each takes its method's energies, and r²SCAN+rVV10's quantum vibrations of the atoms that the zero-point terms cover, with those under 50 cm⁻¹ raised to that. The spread is that of the methods with dispersion. It isn't the whole error, since tunnelling, other paths, anharmonic motion and the other atoms' entropy are left out. None is given where a barrier is too low for the theory, or from a molecule that the method binds by under 3kT. They haven't been checked against measurements, and aren't rates of growth or etching.", "tables": [{"of": "From the gas over the saddle. It's for a free site and an ideal gas at 1 Torr, and holds while adsorbed molecules mostly desorb again. None is given where they would mostly fill the site.", "rates": [{"celsius": 400, "log10_per_second": {"r²SCAN+rVV10": 2.8, "CCSD(T) on a cluster": 1.9, "HSE06-D3(BJ)": 3.3, "rev-vdW-DF2": 1.7, "RPBE": -1.9, "ωB97M-V": 2.3}, "spread_in_decades": 1.6}, {"celsius": 600, "log10_per_second": {"r²SCAN+rVV10": 2.6, "CCSD(T) on a cluster": 1.9, "HSE06-D3(BJ)": 2.9, "rev-vdW-DF2": 1.8, "RPBE": -1.0, "ωB97M-V": 2.2}, "spread_in_decades": 1.1}, {"celsius": 800, "log10_per_second": {"r²SCAN+rVV10": 2.5, "CCSD(T) on a cluster": 1.9, "HSE06-D3(BJ)": 2.8, "rev-vdW-DF2": 1.8, "RPBE": -0.4, "ωB97M-V": 2.2}, "spread_in_decades": 1.0}, {"celsius": 1000, "log10_per_second": {"r²SCAN+rVV10": 2.5, "CCSD(T) on a cluster": 2.0, "HSE06-D3(BJ)": 2.7, "rev-vdW-DF2": 1.9, "RPBE": 0.0, "ωB97M-V": 2.2}, "spread_in_decades": 0.8}]}, {"of": "From the path's start over the saddle. The molecule can desorb instead, so this doesn't rank gases by how readily they react.", "rates": [{"celsius": 400, "log10_per_second": {"r²SCAN+rVV10": 9.7, "CCSD(T) on a cluster": 8.9, "HSE06-D3(BJ)": 9.4, "rev-vdW-DF2": 8.9, "RPBE": null, "ωB97M-V": 8.6}, "spread_in_decades": 1.1}, {"celsius": 600, "log10_per_second": {"r²SCAN+rVV10": 10.2, "CCSD(T) on a cluster": 9.6, "HSE06-D3(BJ)": 9.9, "rev-vdW-DF2": 9.6, "RPBE": null, "ωB97M-V": 9.3}, "spread_in_decades": 0.9}, {"celsius": 800, "log10_per_second": {"r²SCAN+rVV10": 10.5, "CCSD(T) on a cluster": 10.0, "HSE06-D3(BJ)": 10.3, "rev-vdW-DF2": 10.0, "RPBE": null, "ωB97M-V": 9.8}, "spread_in_decades": 0.7}, {"celsius": 1000, "log10_per_second": {"r²SCAN+rVV10": 10.7, "CCSD(T) on a cluster": 10.3, "HSE06-D3(BJ)": 10.5, "rev-vdW-DF2": 10.3, "RPBE": null, "ωB97M-V": 10.1}, "spread_in_decades": 0.6}]}, {"of": "Backwards from the path's end over the saddle.", "rates": [{"celsius": 400, "log10_per_second": {"r²SCAN+rVV10": -1.8, "CCSD(T) on a cluster": -3.4, "HSE06-D3(BJ)": -2.1, "rev-vdW-DF2": -0.8, "RPBE": -0.6, "ωB97M-V": -3.2}, "spread_in_decades": 2.6}, {"celsius": 600, "log10_per_second": {"r²SCAN+rVV10": 1.5, "CCSD(T) on a cluster": 0.3, "HSE06-D3(BJ)": 1.3, "rev-vdW-DF2": 2.3, "RPBE": 2.5, "ωB97M-V": 0.4}, "spread_in_decades": 2.0}, {"celsius": 800, "log10_per_second": {"r²SCAN+rVV10": 3.6, "CCSD(T) on a cluster": 2.6, "HSE06-D3(BJ)": 3.4, "rev-vdW-DF2": 4.2, "RPBE": 4.4, "ωB97M-V": 2.7}, "spread_in_decades": 1.6}, {"celsius": 1000, "log10_per_second": {"r²SCAN+rVV10": 5.0, "CCSD(T) on a cluster": 4.2, "HSE06-D3(BJ)": 4.9, "rev-vdW-DF2": 5.5, "RPBE": 5.7, "ωB97M-V": 4.3}, "spread_in_decades": 1.3}]}]}, "notes": ["HSE06-D3(BJ)'s values are less sure, since the program warned of the surface before the step (dispersion reference change)."], "states": {"about": "All of these are r²SCAN+rVV10's, unless a key names another method. An atom's number is its place in the cell, and a bonded neighbour is any atom within about 1.3 times the sum of the covalent radii, which at a saddle can be a mere contact. Energies count from the surface before the step, with any arriving gas far away. An imaginary wavenumber is from DFT's curvature along a direction that the optimiser's model gave, so its size is a lower limit. Stiff vibrations are the harmonic ones above 1300 cm⁻¹, of the atoms around the reacting bonds alone. Bader's charges are left out where their basins were doubtful, and on a slab with covalent bonds between like atoms, where their signs can mislead. Löwdin's are on another scale, and are too positive by the electrons that their orbitals miss, as their mean shows. A slab's gap and edges are those of the whole thin slab at its k-points, surface states and underside included, so they aren't the material's own. Those points omit Γ, so they can overstate even the slab's gap, and serve only to compare states. Where a molecule has no bound empty level, its LUMO is a state of its box. The dipole is the whole cell's, and is positive where its positive end is on top.", "in_order": [{"state": "the surface before the step", "is": "a minimum", "bonded_neighbours_Å": {"Si11": "Si23 2.33, Si27 2.33, Ge12 2.40", "Ge12": "Si11 2.40, Si24 2.46, Si28 2.46"}, "loewdin_charges_e": {"Si11": 0.26, "Ge12": -0.19, "mean of all atoms": 0.04}, "gap_eV": {"r²SCAN+rVV10": 1.22, "HSE06-D3(BJ)": 1.63}, "band_edges_from_the_vacuum_eV": {"r²SCAN+rVV10": {"highest_filled": -5.27, "lowest_empty": -4.05}, "HSE06-D3(BJ)": {"highest_filled": -5.46, "lowest_empty": -3.83}}, "dipole_e_Å": 0.15}, {"state": "the arriving gas", "is": "a molecule of SiCH₆", "lengths_Å": {"Si159–H164": 1.48}, "stiff_vibrations_per_cm": [1457, 1458, 2216, 2217, 2221, 3039, 3117, 3118], "bonded_neighbours_Å": {"Si159": "H166 1.48, H165 1.48, H164 1.48, C160 1.87", "H164": "Si159 1.48"}, "loewdin_charges_e": {"Si159": 0.74, "H164": -0.1, "mean of all atoms": 0.04}, "homo_lumo_gap_eV": {"r²SCAN+rVV10": 8.06, "HSE06-D3(BJ)": 8.33}}, {"state": "the path's start", "is": "a minimum", "energy_eV": -0.53, "lengths_Å": {"Si159–Ge12": 3.78, "H164–Si11": 1.78, "Si159–H164": 1.56}, "stiff_vibrations_per_cm": [1438, 1447, 1848, 2221, 2268, 3031, 3114, 3128], "bonded_neighbours_Å": {"Si11": "H164 1.78, Si23 2.34, Si27 2.35, Ge12 2.46", "Ge12": "Si24 2.46, Si28 2.46, Si11 2.46", "Si159": "H165 1.48, H166 1.48, H164 1.56, C160 1.85", "H164": "Si159 1.56, Si11 1.78"}, "loewdin_charges_e": {"Si11": 0.25, "Ge12": -0.27, "Si159": 0.85, "H164": -0.09, "mean of all atoms": 0.04}, "gap_eV": {"r²SCAN+rVV10": 1.69, "HSE06-D3(BJ)": 2.11}, "dipole_e_Å": 0.66}, {"state": "the saddle", "is": "a saddle", "energy_eV": -0.22, "lengths_Å": {"Si159–Ge12": 2.8, "H164–Si11": 1.57, "Si159–H164": 1.8}, "angles_deg": {"H164–Si159–Ge12": 83, "Si159–H164–Si11": 112}, "imaginary_wavenumber_per_cm": 142, "stiff_vibrations_per_cm": [1434, 1446, 1817, 2118, 2216, 3018, 3096, 3135], "bonded_neighbours_Å": {"Si11": "H164 1.57, Si23 2.35, Si27 2.35, Si159 2.80, Ge12 2.46", "Ge12": "Si24 2.43, Si28 2.43, Si11 2.46, Si159 2.80", "Si159": "H165 1.48, H166 1.50, H164 1.80, C160 1.86, Si11 2.80, Ge12 2.80", "H164": "Si11 1.57, Si159 1.80"}, "loewdin_charges_e": {"Si11": 0.2, "Ge12": -0.27, "Si159": 0.81, "H164": -0.04, "mean of all atoms": 0.04}, "gap_eV": {"r²SCAN+rVV10": 1.79, "HSE06-D3(BJ)": 2.2}, "dipole_e_Å": 0.47}, {"state": "the path's end", "is": "a minimum", "energy_eV": -2.18, "lengths_Å": {"Si159–Ge12": 2.39, "H164–Si11": 1.49, "Si159–H164": 4.2}, "stiff_vibrations_per_cm": [1445, 1447, 2157, 2177, 2192, 3025, 3100, 3115], "bonded_neighbours_Å": {"Si11": "H164 1.49, Si27 2.36, Si23 2.36, Ge12 2.45", "Ge12": "Si159 2.39, Si24 2.40, Si28 2.40, Si11 2.45", "Si159": "H166 1.49, H165 1.49, C160 1.87, Ge12 2.39", "H164": "Si11 1.49"}, "loewdin_charges_e": {"Si11": 0.18, "Ge12": -0.12, "Si159": 0.64, "H164": -0.05, "mean of all atoms": 0.04}, "gap_eV": {"r²SCAN+rVV10": 1.98, "HSE06-D3(BJ)": 2.43}, "dipole_e_Å": 0.32}]}, "structures": {"about": "Positions in Å of the reacting groups and the atoms that hold them, with the vacuum along +z. The slab is periodic in its plane, so two bonded atoms may be printed a cell apart. The minima and saddles are r²SCAN+rVV10's.", "the path's start": "Si11 8.66 7.68 14.72; Ge12 11.03 7.69 15.38; Si23 7.80 5.73 13.74; Si24 11.41 5.83 13.81; Si27 7.79 9.64 13.75; Si28 11.42 9.54 13.81; Si159 8.04 7.46 17.68; C160 8.81 8.99 18.37; H161 9.04 8.84 19.43; H162 9.75 9.21 17.85; H163 8.14 9.84 18.27; H164 7.66 7.71 16.19; H165 8.88 6.24 17.70; H166 6.69 7.18 18.25", "the saddle": "Si11 8.56 7.68 14.77; Ge12 10.98 7.69 15.25; Si23 7.80 5.72 13.74; Si24 11.41 5.79 13.79; Si27 7.80 9.65 13.74; Si28 11.42 9.59 13.79; Si159 9.28 7.54 17.47; C160 10.15 8.99 18.25; H161 9.87 9.05 19.31; H162 11.23 8.92 18.14; H163 9.82 9.92 17.77; H164 7.99 7.70 16.24; H165 9.81 6.16 17.59; H166 7.98 7.47 18.21", "the path's end": "Si11 8.40 7.69 15.00; Ge12 10.85 7.68 15.06; Si23 7.80 5.77 13.77; Si24 11.41 5.75 13.74; Si27 7.80 9.61 13.78; Si28 11.43 9.62 13.77; Si159 11.96 7.50 17.17; C160 12.71 9.12 17.73; H161 13.32 8.97 18.62; H162 13.36 9.55 16.95; H163 11.94 9.85 17.96; H164 7.83 7.68 16.39; H165 13.02 6.48 16.98; H166 11.02 6.98 18.20"}, "run_times": ["relaxations with the learned potential PET-MAD and D3(BJ) (158 atoms): 25 s on 8 vCPUs (Intel Xeon).", "r²SCAN+rVV10 relaxation in our DFT code, with the learned potential PET-MAD choosing the steps, 6 runs (158 to 166 atoms): 40 to 147 s each on 16 vCPUs (AMD EPYC).", "r²SCAN+rVV10 single point in our DFT code, with a search for lower electronic states, 9 runs (158 to 166 atoms): 86 to 135 s each on 16 vCPUs (AMD EPYC).", "search for the step's paths with the learned potential PET-MAD and D3(BJ) (166 atoms): 1,119 s on 16 vCPUs (Intel Xeon).", "r²SCAN+rVV10 relaxation of a molecule in our DFT code, with the learned potential PET-MAD choosing the steps (8 atoms): 19 s on 8 vCPUs (AMD EPYC).", "r²SCAN+rVV10 single point of a molecule in our DFT code, with a search for lower electronic states (8 atoms): 18 s on 8 vCPUs (AMD EPYC).", "r²SCAN+rVV10 search for saddles and their ends in our DFT code, with the learned potential PET-MAD choosing the steps (166 atoms): 717 s on 16 vCPUs (AMD EPYC).", "rev-vdW-DF2 single point of a molecule in our DFT code, with a search for lower electronic states (8 atoms): 14 s on 8 vCPUs (AMD EPYC).", "RPBE single point of a molecule in our DFT code, with a search for lower electronic states (8 atoms): 9 s on 8 vCPUs (AMD EPYC).", "HSE06-D3(BJ) single point of a molecule in our DFT code, with a search for lower electronic states (8 atoms): 14 s on 8 vCPUs (AMD EPYC).", "ωB97M-V single point of a molecule in our DFT code, with a search for lower electronic states (8 atoms): 40 s on 8 vCPUs (AMD EPYC).", "rev-vdW-DF2 single point in our DFT code, with a search for lower electronic states (158 atoms): 63 s on 16 vCPUs (AMD EPYC).", "RPBE single point in our DFT code, with a search for lower electronic states (158 atoms): 65 s on 16 vCPUs (AMD EPYC).", "HSE06-D3(BJ) single point in our DFT code, with a search for lower electronic states (158 atoms): 22 s on one H200.", "ωB97M-V single point in our DFT code, with a search for lower electronic states (158 atoms): 79 s on one H200.", "rev-vdW-DF2 single points on 3 structures in our DFT code, with a search for lower electronic states (166 atoms): 285 s on 16 vCPUs (AMD EPYC).", "RPBE single points on 3 structures in our DFT code, with a search for lower electronic states (166 atoms): 216 s on 16 vCPUs (AMD EPYC).", "HSE06-D3(BJ) single points on 3 structures in our DFT code, with a search for lower electronic states (166 atoms): 84 s on one H200.", "ωB97M-V single points on 3 structures in our DFT code, with a search for lower electronic states (166 atoms): 232 s on one H200.", "r²SCAN+rVV10 force constants by finite differences in our DFT code, 4 runs (158 to 166 atoms): 364 to 1,022 s each on 16 vCPUs (AMD EPYC).", "r²SCAN+rVV10 force constants by finite differences in our DFT code (8 atoms): 98 s on 8 vCPUs (AMD EPYC).", "single points of a molecule or a capped cluster in HSE06-D3(BJ), ωB97M-V, r²SCAN+rVV10, in a triple-zeta basis, in our DFT code, 5 runs (8 to 29 atoms): 5 to 23 s each on 8 vCPUs (AMD EPYC).", "CCSD(T) of a molecule or a capped cluster in a triple-zeta basis, with MP2 in a quadruple-zeta one, in our DFT code, 4 runs (21 to 29 atoms): 63 to 239 s each on 32 vCPUs (AMD EPYC).", "CCSD(T) of a molecule or a capped cluster in a triple-zeta basis, with MP2 in a quadruple-zeta one, in our DFT code (8 atoms): 9 s on 8 vCPUs (AMD EPYC)."]}